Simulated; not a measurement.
{"formula": "TlPbVCl6", "space_group": "P312", "property": "band gap", "method": {"name": "HSE06, without phonons or spin–orbit coupling, but for the values that name the coupling", "program": "dft", "known_error": "In our tests on 44 magnetic insulators of 3d metals, HSE06 missed the measured gap, mostly an edge of absorption, by 0.7 eV on average, and was usually too wide."}, "notes": ["The least direct gap is taken within one spin.", "HSE06's band edges were sought on its k-mesh, at points where the ground state's bands lie at or near their edges, and where its own levels pointed to a narrower gap. So a place that symmetry doesn't fix is usually taken from those bands, and is only rough.", "HSE06 can hold up moments and open a false gap in a compound that is really a metal, as many with one d electron or a mixed valence are.", "That is with the moments along c, and is only an estimate, since a magnet's band edges may be other states in the two methods.", "Coordinates of k are in the reciprocal axes of the conventional cell.", "The remaining notes are on the crystal's structure and ground state.", "r²SCAN+U+rVV10 can choose the wrong magnetic order, or give one to a crystal that really has none."], "caution": "The crystal's structure or ground state is in some doubt; see the notes after the results.", "structure": {"cell": {"a": 6.998, "c": 6.367}, "sites": [["Tl", "1a", 0, 0, 0], ["Pb", "1d", "1/3", "2/3", 0.5], ["V", "1f", "2/3", "1/3", 0.5], ["Cl", "6l", 0.3926, 0.0506, 0.7205]], "relaxed_in": "r²SCAN+U+rVV10 (U = 1 eV on V)", "starting_structure": "a calculated one from the Alexandria database"}, "values": {"band_gap_eV": 2.44, "gap_type": "indirect, but nearly direct", "valence_top_at": "M", "conduction_bottom_at": "near k = (0.67, −0.33, 0.03)", "least_direct_gap_eV": 2.45, "least_direct_gap_at": "M", "band_gap_with_spin_orbit_eV": 2.41, "sizes_of_the_largest_moments_within_atomic_spheres_μB": {"V": 1.76}}, "ground_state": {"method": "r²SCAN+U+rVV10", "program": "dft", "energy_above_hull_meV_per_atom": 67, "band_gap_eV": 1.16, "band_gap_with_spin_orbit_eV": 1.13, "magnetic_order": "ferromagnetic", "kind_of_order_is_decided_in_this_method": false}, "notes_on_the_results": {"notes": ["Both edges belong to the majority spin.", "The gap with spin–orbit coupling is HSE06's, less the 0.03 eV that the coupling takes from the gap in r²SCAN+U+rVV10 on this structure.", "The remaining notes are on the crystal's structure and ground state.", "The magnetic order is undecided, since the lowest states are too close to rank with confidence.", "The gap depends on the order: in r²SCAN+U+rVV10 and on the same k-points, another state, with opposed spins and no net moment, has a gap that is 0.13 eV wider."]}, "run_times": {"this_property": ["HSE06 single point with band energies (9 atoms, 36 k-points, bands at 3 k-points, spin-polarised): 21 s on 16 vCPUs (AMD EPYC)."]}}